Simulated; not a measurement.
{"formula": "CsRbSn2Sb2", "space_group": "P3m1", "property": "effective masses", "method": {"name": "r²SCAN+rVV10 without spin–orbit coupling or phonons, as the bare bands' conductivity masses, averaged over each edge's carriers at 300 K", "program": "The DFT code and BoltzTraP2 26.3.1", "known_error": "In our tests against HSE06 with spin–orbit coupling, r²SCAN's mean masses were 8% off for the electrons of 12 semiconductors and 13% off for the holes of nine, which were mostly too light."}, "notes": ["A carrier's mass is the harmonic mean over directions.", "The distance to the next band is the least at one k-point, among the states within 0.1 eV of the edge.", "Spin–orbit coupling on its heavy atoms can change the masses markedly.", "Coordinates of k are in the reciprocal axes of the conventional cell.", "The remaining notes are on the crystal's structure and ground state.", "With spin–orbit coupling a gap in r²SCAN+rVV10 is usually too narrow, so it needn't be nearer the real one than the gap without."], "caution": "The crystal's structure or ground state is in some doubt; see the notes after the results.", "values": {"electron_mass_mₑ": 0.13, "electron_masses_by_direction_mₑ": {"in the ab plane": 0.11, "along c": 0.16}, "electron_density_of_states_mass_mₑ": 0.12, "effective_density_of_conduction_states_at_300_K_per_cm3": 1.1e+18, "conduction_bottom_at": "Γ", "distance_to_the_next_conduction_band_eV": 0.41, "hole_mass_mₑ": 0.31, "hole_masses_by_direction_mₑ": {"in the ab plane": 0.75, "along c": 0.14}, "hole_density_of_states_mass_mₑ": 0.78, "effective_density_of_valence_states_at_300_K_per_cm3": 1.7e+19, "valence_top_at": "near k = (0.04, 0.02, 0)", "distance_to_the_next_valence_band_eV": 0.71}, "structure": {"cell": {"a": 4.442, "c": 13.849}, "sites": [["Cs", "1a", 0, 0, 0], ["Rb", "1b", "1/3", "2/3", 0.5002], ["Sn", "1c", "2/3", "1/3", 0.2127], ["Sn", "1c", "2/3", "1/3", 0.6992], ["Sb", "1a", 0, 0, 0.3134], ["Sb", "1b", "1/3", "2/3", 0.7999]], "relaxed_in": "r²SCAN+rVV10", "starting_structure": "a calculated one from the Open Quantum Materials Database"}, "ground_state": {"method": "r²SCAN+rVV10", "program": "dft", "energy_above_hull_meV_per_atom": 0, "magnetic_order": "none"}, "notes_on_the_results": {"notes": ["The remaining notes are on the crystal's structure and ground state.", "In r²SCAN+rVV10, a gap as narrow as this crystal's is often half the real one, or less."]}, "run_times": {"this_property": ["r²SCAN+rVV10 single point with band energies, 2 runs (6 atoms, 144 k-points): 15 s (bands at 1 k-point) and 21 s (bands at 27 k-points) on 4 vCPUs (Intel Xeon).", "r²SCAN+rVV10 single point with band energies, 5 runs (6 atoms, 144 k-points): from 7 s (bands at 133 k-points) to 22 s (bands at 255 k-points) on 16 vCPUs, summing to 68 s.", "BoltzTraP2, band interpolation and Boltzmann transport (6 atoms, 3 bands, 632 irreducible k-points): 12 s on 4 vCPUs (Intel Xeon).", "Together these used 21 vCPU-minutes."]}}